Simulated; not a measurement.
{"formula": "Ag2CuCl2F", "space_group": "Cmc2_1", "property": "effective masses", "method": {"name": "r²SCAN+rVV10 without spin–orbit coupling or phonons, as the bare bands' conductivity masses, averaged over each edge's carriers at 300 K", "program": "The DFT code and BoltzTraP2 26.3.1"}, "notes": ["A carrier's mass is the harmonic mean over directions.", "The distance to the next band is the least at one k-point, among the states within 0.1 eV of the edge.", "Coordinates of k are in the reciprocal axes of the conventional cell.", "The remaining notes are on the crystal's structure and ground state.", "r²SCAN binds monovalent Cu in halides too weakly against divalent Cu and the metal, by 0.3 to 0.5 eV for each Cu atom in our tests against measurement. So it makes the real CuCl, CuBr and CuI unstable, and halides with less Cu too stable.", "r²SCAN+rVV10 puts Cu's and Ag's filled d levels too high, so such a compound's gap is typically 1 to 2 eV too narrow, and can close."], "caution": "Some of these results are doubtful; see the notes after them.", "structure": {"cell": {"a": 13, "b": 5.941, "c": 5.546}, "sites": [["Ag", "8b", 0.1101, 0.1153, 0], ["Cu", "4a", 0, 0.2953, 0.4223], ["Cl", "8b", 0.1701, 0.2881, 0.4103], ["F", "4a", 0, 0.363, 0.8064]], "relaxed_in": "r²SCAN+rVV10", "starting_structure": "a calculated one from the Alexandria database"}, "values": {"electron_mass_mₑ": 0.85, "electron_masses_by_direction_mₑ": {"along b": 0.77, "along a": 0.85, "along c": 0.95}, "electron_density_of_states_mass_mₑ": 0.83, "effective_density_of_conduction_states_at_300_K_per_cm3": 1.9e+19, "conduction_bottom_at": "Γ", "distance_to_the_next_conduction_band_eV": 2.33, "hole_mass_mₑ": 8.7, "hole_masses_by_direction_mₑ": {"along c": 6.4, "along b": 7.5, "along a": 18}, "hole_density_of_states_mass_mₑ": 14, "effective_density_of_valence_states_at_300_K_per_cm3": 1.3e+21, "valence_top_at": "near k = (0.38, 0, 0)", "distance_to_the_next_valence_band_eV": 0.1}, "ground_state": {"method": "r²SCAN+rVV10", "program": "dft", "energy_above_hull_meV_per_atom": 97, "magnetic_order": "none"}, "notes_on_the_results": {"notes": ["The valence band comes within 0.02 eV of its top at Γ too.", "The gap of these bands, 1.07 eV, is well under HSE06's with spin–orbit coupling, 1.99, so their edges may be other states than the real ones, or have other shapes.", "The remaining notes are on the crystal's structure and ground state.", "The crystal's strongest bonds, judged by their lengths, formed layers before its relaxation, and now form a three-dimensional network."], "on_the_method": {"known_error": "We have no test on bands as narrow as its holes', whose masses depend strongly on the functional, and whose real carriers often hop as small polarons."}}, "run_times": {"this_property": ["r²SCAN+rVV10 single point with band energies, 5 runs (12 atoms, 48 k-points): from 8 s (bands at 58 k-points) to 36 s (bands at 256 k-points) on 16 vCPUs, summing to 1.9 min.", "r²SCAN+rVV10 single point with band energies (12 atoms, 48 k-points, bands at 1 k-point): 12 s on 4 vCPUs (Intel Xeon).", "BoltzTraP2, band interpolation and Boltzmann transport (12 atoms, 3 bands, 561 irreducible k-points): 4 s on 4 vCPUs (AMD EPYC).", "Together these used 32 vCPU-minutes."]}}